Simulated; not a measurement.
{"formula": "Sr2PdO3", "space_group": "Immm", "property": "Seebeck coefficient against doping and temperature", "of": {"carriers": "holes"}, "method": {"name": "Boltzmann equation at a constant relaxation time, on HSE06's bands with spin–orbit coupling, as our own script fitted them to its levels and r²SCAN's", "program": "The DFT code and BoltzTraP2 26.3.1", "known_error": "In our tests on 16 doped crystals with gaps under 1 eV in r²SCAN, it missed 66 measured coefficients by 20 μV/K in the median, and nine in ten by under 70."}, "notes": ["BoltzTraP2 interpolated the bands from 555 k-points that symmetry leaves distinct, and misses further points near the edges by about 1 meV.", "Each mass is that of one parabolic band with as many holes and the same conductivity or Seebeck coefficient.", "While one sign of carrier conducts, the coefficient depends on how the relaxation time changes with energy, and not on its length. The second set of values has scattering in proportion to the density of states, which in doped crystals missed measurements by more, nearly always falling short, and sometimes had the wrong sign.", "Doping only moves the Fermi level in the static crystal's bands, which is crude at 10²¹ per cm³. Phonon drag and polarons are left out, and whether the crystal can be so doped or so heated isn't calculated."], "caution": "Some of these results are doubtful; see the notes after them.", "structure": {"cell": {"a": 3.533, "b": 4, "c": 12.797}, "sites": [["Sr", "4i", 0, 0, 0.353], ["Pd", "2a", 0, 0, 0], ["O", "2d", 0.5, 0, 0.5], ["O", "4i", 0, 0, 0.1602]], "relaxed_in": "r²SCAN", "starting_structure": "a measured one from the Crystallography Open Database"}, "values": {"net_doping_per_cm3": [1e+18, 1e+19, 1e+20, 1e+21], "seebeck_coefficient_microvolt_per_K": {"300 K": [708, 510, 314, 134], "600 K": [780, 581, 383, 187], "900 K": [814, 616, 417, 219]}, "seebeck_coefficient_with_scattering_by_density_of_states_microvolt_per_K": {"300 K": [670, 471, 276, 120], "600 K": [760, 562, 365, 176], "900 K": [793, 595, 396, 198]}, "seebeck_coefficient_by_axis_microvolt_per_K": {"a": {"300 K": [680, 481, 284, 91], "600 K": [753, 555, 358, 171], "900 K": [838, 640, 443, 262]}, "b": {"300 K": [710, 512, 316, 136], "600 K": [780, 582, 384, 187], "900 K": [812, 613, 415, 216]}, "c": {"300 K": [668, 471, 277, 110], "600 K": [894, 698, 504, 351], "900 K": [1011, 813, 616, 419]}}, "conductivity_over_relaxation_time_1e18_per_ohm_m_s": {"300 K": [0.017, 0.17, 1.6, 16], "600 K": [0.015, 0.15, 1.5, 15], "900 K": [0.014, 0.14, 1.4, 14]}, "conductivity_over_relaxation_time_by_axis_1e18_per_ohm_m_s": {"a": {"300 K": [0.003, 0.03, 0.3, 2.4], "600 K": [0.0022, 0.022, 0.21, 1.9], "900 K": [0.002, 0.02, 0.2, 1.9]}, "b": {"300 K": [0.046, 0.46, 4.6, 45], "600 K": [0.044, 0.44, 4.4, 43], "900 K": [0.041, 0.41, 4.1, 40]}, "c": {"300 K": [0.0001, 0.001, 0.0098, 0.076], "600 K": [0.00011, 0.0011, 0.011, 0.11], "900 K": [0.00022, 0.0022, 0.022, 0.26]}}, "fermi_level_below_the_valence_band_top_eV": {"300 K": [-0.15, -0.09, -0.03, 0.05], "600 K": [-0.35, -0.24, -0.11, 0.02], "900 K": [-0.57, -0.39, -0.21, -0.02]}, "conductivity_mass_in_electron_masses": {"300 K": [1.7, 1.7, 1.7, 1.8], "600 K": [1.8, 1.8, 1.8, 1.9], "900 K": [2.0, 2.0, 2.0, 2.0]}, "seebeck_mass_in_electron_masses": {"300 K": [5.3, 5.3, 5.3, 5.2], "600 K": [4.6, 4.6, 4.6, 4.3], "900 K": [4.0, 4.0, 4.0, 3.8]}, "highest_power_factor_over_relaxation_time_1e10_W_per_m_K2_s": {"300 K": 29, "600 K": 53, "900 K": 67}, "doping_at_that_power_factor_per_cm3": {"300 K": 9e+20, "600 K": 1e+21, "900 K": 1e+21}, "seebeck_coefficient_at_that_power_factor_microvolt_per_K": {"300 K": 145, "600 K": 187, "900 K": 219}, "gap_of_these_bands_eV": 2.03}, "ground_state": {"method": "r²SCAN", "program": "dft", "energy_above_hull_meV_per_atom": 0, "magnetic_order": "none"}, "notes_on_the_results": {"notes": ["The bands are r²SCAN's, corrected by a fit to HSE06's own levels at 69 k-points. Near the edges the fit misses a point that is left out of it by about 4 meV, on average.", "The bands have a gap of 2.03 eV, against a gap of 0.57 eV in r²SCAN with spin–orbit coupling.", "Within 0.3 eV of their top, the valence bands have maxima at the zone-boundary point k = (0, 0.5, 0.5) (one valley), at the zone-boundary point k = (0.5, 0.5, 0) (one valley, 0.05 eV lower), at the zone-boundary point k = (0.5, 0.5, 0) (one valley, 0.18 eV lower) and at the zone-boundary point k = (0, 0, 1) (one valley, 0.24 eV lower). Here k is in the reciprocal axes of the conventional cell. Valleys with a barrier of under 15 meV between them count as one.", "The values without an axis are for grains of all orientations side by side. It can conduct under 5% as well along a and along c as it does at best, so the coefficient there is of little use.", "The highest power factor is sought among the dopings of 10¹⁷ to 10²¹ per cm³ that give the coefficient the carriers' own sign, and leave the Fermi level within 0.5 eV of the gap. At 600 and 900 K it is still rising at one of those limits.", "The remaining notes are on the crystal's structure and ground state.", "In our tests on compounds of Rh, Ir, Pd, Pt or Au with oxygen or a halogen, so narrow a gap in r²SCAN was typically 45 to 65% narrower than HSE06's, which may itself be too wide."]}, "run_times": {"this_property": ["r²SCAN+SOC single point with band energies, 6 runs (6 atoms, 240 k-points): from 9 s (bands at 21 k-points) to 15 s (bands at 128 k-points) on 16 vCPUs (AMD EPYC), summing to 73 s.", "r²SCAN+SOC single point with band energies (6 atoms, 240 k-points, bands at 4 k-points): 15 s on 4 vCPUs (AMD EPYC).", "Gaussian-process model of a hybrid's correction to the bands, 3 runs: 1 to 2 s each on 4 vCPUs (AMD EPYC), summing to 4 s.", "HSE06+SOC single point with band energies, 2 runs (6 atoms, 72 k-points, light settings): 44 s (bands at 20 k-points) and 46 s (bands at 28 k-points) on 16 vCPUs (AMD EPYC).", "BoltzTraP2, band interpolation and Boltzmann transport (6 atoms, 5 bands, 555 irreducible k-points): 6 s on 4 vCPUs (AMD EPYC).", "BoltzTraP2, band interpolation and search for valleys (6 atoms, 5 bands, 555 irreducible k-points): 5 s on 4 vCPUs (AMD EPYC).", "Together these used 45 vCPU-minutes."]}}